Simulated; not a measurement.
{"formula": "MgNbNi2", "space_group": "P4/mmm", "property": "optical response and colour of a metal", "method": {"name": "r²SCAN", "program": "dft", "known_error": "In our tests on 21 metals, its reflectance near 633 nm missed the measured one by 4 percentage points in the median, but by 19 to 28 in copper, TiN and AuAl₂, and in an earlier test by 38 in VN."}, "notes": ["The spectrum is that of independent particles, without local fields or spin–orbit coupling. The free electrons' damping isn't calculated, but taken as 0.1 eV. The transitions between bands are smeared by 0.1 eV, and their lifetimes, which would smooth peaks and dips, are left out.", "A reflectance is a flat surface's at normal incidence, and the colour is that of its mirror reflection in daylight. They and ε are means over polarisations. The film is free-standing and has that mean ε, and the sunlight is AM1.5G. The sphere is far smaller than the wavelength, and a value for a range is a mean over photon energy. The dip is the lowest clear local minimum from 390 to 750 nm, and its place is only rough.", "The lowest plasmon is taken as the first energy at which ε₁ rises through zero with an ε₂ under 2, or under 5 if that zero is sharp. The strongest peak of energy loss can lie far higher. Over 8 eV ε₁ often grazes zero, so the plasmon can be many eV wide, and another zero could have counted. Its energy hasn't been tested against measurement."], "structure": {"cell": {"a": 2.803, "c": 7.047}, "sites": [["Mg", "1a", 0, 0, 0], ["Nb", "1b", 0, 0, 0.5], ["Ni", "2h", 0.5, 0.5, 0.247]], "relaxed_in": "r²SCAN", "starting_structure": "a calculated one from the Alexandria database"}, "values": {"unscreened_plasma_energy_of_free_electrons_eV": 5.17, "least_unscreened_plasma_energy_over_polarisations_eV": 4.22, "polarisation_of_plasmon_and_onset": "across c", "lowest_plasmon_eV": 13.58, "interband_onset_eV": null, "reflectance_percent": {"450 nm": 49, "550 nm": 52, "633 nm": 60, "650 nm": 62}, "permittivity_at_633_nm": {"ε1": -7.0, "ε2": 17}, "dip_in_reflectance": {"wavelength_nm": 480, "reflectance_percent": 46}, "interband_ε2": {"0.5 eV": 62, "0.75 eV": 58, "1 eV": 44, "1.25 eV": 30, "1.5 eV": 26, "2 eV": 16, "3 eV": 16, "5 eV": 11}, "plasmonic_quality_−ε1/ε2_at_633_nm": 0.41, "colour_CIELAB": {"L*": 78, "a*": 6, "b*": 5, "C*": 7}, "sunlight_absorbed_by_an_opaque_piece_percent": 37, "daylight_through_a_10_nm_film_percent": 29, "width_of_hyperbolic_range_eV": 0.0, "absorption_of_a_small_sphere_in_water_um2_per_um3": {"400 to 700 nm": 16, "700 to 1350 nm": 4.4}, "mean_interband_ε2_from_800_to_2500_nm": 43}, "ground_state": {"method": "r²SCAN", "program": "dft", "energy_above_hull_meV_per_atom": 75, "magnetic_order": "none"}, "notes_on_the_results": {"notes": ["The free electrons' plasma energy is 5.17 eV (5.6 across c and 4.2 along c). The plasmon is given for light polarised across c, where the crystal conducts best. That polarisation's ε₁ first rises through zero at 2.52 eV, but with an ε₂ of 14 that is too damped to count as a plasmon. The lowest zero that is sharp, or has little loss, is the plasmon at 13.58 eV.", "Up to 8 eV, the mean ε₂ of the transitions between bands has a local peak of 17 at 2.9 eV. For light polarised across c, the ε₂ of the transitions between bands is already over 1 at 0.3 eV, the lowest energy that is looked at, so no onset is given. A clear window, in which it stays under 1 just above the plasmon, is looked for only where the plasmon lies under 5 eV.", "At 633 nm, depending on the polarisation, it reflects 61% across c and 59% along c, a contrast of 2 points.", "The absorption of a small sphere of it in water has no strong, clear peak between 0.5 and 5 eV, but rises to 49 μm² per μm³ by 5 eV. The sphere's plasmon needs ε₁ near −3.5 and a small ε₂.", "From 3.42 eV to 3.64 eV, ε₁ is negative for one polarisation and positive for another, and that is the widest of several such stretches. But to count as hyperbolic it has to be larger in size than ε₂ in both, and no such range is 0.05 eV wide. Within that stretch it comes nearest at 3.56 eV, where ε is 1.0 + 15i across c and −3.7 + 11i along c."]}, "run_times": {"this_property": ["r²SCAN single point with independent-particle optics (4 atoms, 1,014 k-points, 507-point k-mesh for the optics, 64 bands, k·p interpolation between the k-points): 43 s on 4 vCPUs (AMD EPYC)."]}}